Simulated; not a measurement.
{"material": "amorphous Hf₅₂Nb₂₂Ti₁₅Al₁₁ oxide", "family": "amorphous high-κ oxides", "design": {"base": "Hf", "second": "Nb", "second_percent": 22, "third": "Al", "third_percent": 11, "fourth": "Ti", "fourth_percent": 15, "nitrogen": 0}, "nominal_atomic_percent": {"Al": 3.6, "Hf": 17.02, "Nb": 7.2, "O": 67.27, "Ti": 4.91}, "method": "One cell of this glass, which learned potentials quenched from the melt and DFT then relaxed. One cell's values scatter about the glass's. Springs kept the hot anions from pairing. So fast a quench leaves more disorder than a real glass has, and the composition may really crystallise or unmix. VASP then calculated the cells in r²SCAN+rVV10 at one k-point, without spin. A cell counts as relaxed if no force is over 0.15 eV/Å. A learned potential proposes how the ions follow a strain or a field, and directions in which it slides are pinned. That can leave one cell's modulus a fifth too high. The moduli are Voigt's averages, an upper bound. Neighbours are counted within 1.32 times the cation's usual distance to its three nearest anions, and their means are over the cations. The mean bond length averages each kind of bond's median. The formation energy is from the elements' crystals and molecules, whose runs had their own cutoff and k-meshes, with no correction. The electrons' responses are plain r²SCAN's. The spectrum is of independent electrons on a finer mesh, with the empty bands raised by HSE06's shift. Tauc's line is fitted where α is 30,000 to 200,000 per cm, and no gap is given where it ends well below the cells' lowest transitions. The index is at 633 nm, from ε∞ in a finite field, with that spectrum's dispersion.", "check_against_measurements": {"summary": "Against measurements on dense films and bulk glasses of oxides and oxynitrides, this method's mean error, and its root-mean-square error in a change, were: density 1% low and 5% (45 cases); Young's modulus 18% low and 21% (29 cases); index 1% high and 3% (34 cases); dielectric constant κ 3% low and 37% (76 cases); Tauc gap 13% low and 23% (31 cases, and 1 with no value). Over amorphous materials of all sorts, they were 1% high and 2% for 50 bond lengths, and 1% high and 13% for 53 coordination numbers. No formation energy or thermal conductivity was compared.", "properties": {"density": {"bar": "met", "least_change_taken_as_resolved": "12%"}, "Young's modulus": {"bar": "missed, with an error in a change of 21% (23% among films), against a bar of 11% and 64% for predicting no change", "least_change_taken_as_resolved": "26%"}, "refractive index": {"bar": "missed, with an error in a change of 4.1% among films, against a bar of 3.5% and 19% for predicting no change", "least_change_taken_as_resolved": "7%"}, "dielectric constant κ": {"bar": "missed, with an error in a change of 37% (45% among films), against a bar of 15% and 90% for predicting no change", "least_change_taken_as_resolved": "57%"}, "Tauc gap": {"bar": "missed, with an error in a change of 23%, against a bar of 9% and 39% for predicting no change", "least_change_taken_as_resolved": "26%"}, "mean bond length": {"bar": "missed, with an error in a change of 2.7% among films, against a bar of 2% and 22% for predicting no change", "least_change_taken_as_resolved": "4%"}, "mean coordination number": {"bar": "missed, with an error in a change of 13% (15% among films), against a bar of 10% and 69% for predicting no change", "least_change_taken_as_resolved": "17%"}}}, "atoms_in_the_cell": {"Al": 4, "Hf": 17, "Nb": 8, "O": 68, "Ti": 4}, "density_g_per_cm3": 6.784, "youngs_modulus_gpa": 123.501, "mean_coordination": 5.788, "mean_bond_length_angstrom": 2.025, "formation_energy_ev_per_atom": -3.388, "bulk_modulus_gpa": 104.237, "shear_modulus_gpa": 47.408, "failures": [], "structure_from_the_learned_potential": {"cubic_cell_side_angstrom": 10.834, "positions_angstrom": {"Al": [[9.128, 9.85, 7.05], [0.313, 0.132, 3.563], [10.697, 9.153, 9.524], [9.479, 8.996, 1.595]], "Hf": [[8.592, 1.409, 2.818], [4.59, 7.296, 3.57], [0.925, 0.816, 7.88], [7.602, 8.115, 9.093], [6.941, 7.141, 1.278], [3.329, 10.282, 9.708], [7.35, 4.622, 3.423], [0.122, 5.52, 3.891], [2.197, 6.797, 9.252], [2.919, 1.508, 1.678], [3.853, 0.179, 6.522], [7.848, 3.501, 0.318], [10.415, 5.959, 0.272], [3.808, 4.651, 6.578], [4.649, 7.867, 6.801], [9.415, 2.595, 5.805], [5.974, 10.215, 1.16]], "Nb": [[1.946, 8.363, 1.265], [7.787, 5.05, 7.213], [2.934, 4.868, 1.779], [5.17, 5.137, 9.41], [7.281, 1.175, 7.927], [7.783, 7.704, 4.489], [5.438, 2.027, 3.604], [1.317, 8.642, 5.85]], "O": [[3.277, 1.478, 10.516], [2.385, 10.252, 1.078], [3.948, 3.072, 2.53], [3.109, 8.269, 10.365], [9.27, 4.516, 10.328], [6.498, 6.506, 3.309], [5.897, 8.257, 4.99], [8.68, 0.75, 6.552], [7.608, 1.758, 9.763], [7.712, 0.324, 1.211], [7.777, 2.993, 7.107], [1.181, 2.787, 8.99], [9.959, 0.875, 8.975], [5.155, 10.566, 10.321], [1.748, 7.886, 7.657], [9.7, 9.841, 10.831], [7.407, 5.922, 5.672], [9.472, 8.615, 8.385], [5.451, 8.469, 2.07], [1.859, 6.27, 0.84], [1.964, 0.759, 5.934], [0.577, 7.753, 10.261], [8.207, 6.175, 8.551], [4.497, 5.843, 2.041], [7.592, 10.15, 8.226], [10.545, 5.135, 2.026], [8.112, 8.49, 2.748], [0.722, 7.054, 5.164], [4.481, 1.072, 4.818], [6.106, 6.537, 10.247], [9.717, 4.55, 6.862], [6.079, 3.779, 10.199], [5.843, 4.824, 7.559], [8.647, 8.783, 5.687], [3.048, 3.258, 5.376], [0.954, 9.576, 4.293], [8.993, 6.208, 3.949], [2.096, 3.312, 0.831], [9.407, 2.151, 0.936], [1.604, 1.367, 3.26], [1.853, 4.972, 7.04], [4.754, 0.735, 2.129], [10.085, 1.247, 4.409], [6.369, 7.821, 7.65], [9.87, 10.587, 2.447], [2.943, 0.872, 8.175], [1.245, 10.211, 9.316], [3.262, 9.074, 5.636], [3.846, 3.587, 8.354], [6.972, 0.904, 3.85], [5.596, 1.103, 7.294], [7.525, 5.178, 1.458], [3.943, 6.387, 8.11], [2.126, 5.254, 3.348], [0.309, 3.711, 4.654], [4.188, 9.51, 7.932], [4.133, 6.316, 5.407], [8.651, 3.283, 4.103], [0.389, 2.473, 6.725], [0.102, 9.989, 6.814], [3.483, 4.973, 10.331], [8.927, 7.332, 0.565], [7.06, 2.865, 2.189], [0.228, 8.245, 1.961], [7.024, 8.816, 0.04], [5.838, 3.708, 4.433], [0.682, 5.388, 9.318], [2.869, 8.002, 2.801]], "Ti": [[0.491, 4.248, 7.871], [2.773, 3.072, 9.792], [1.58, 2.366, 4.985], [9.083, 0.781, 10.58]]}}, "structure_relaxed_by_dft": {"cubic_cell_side_angstrom": 10.813, "positions_angstrom": {"Al": [[9.109, 9.819, 7.043], [0.319, 0.117, 3.554], [10.686, 9.142, 9.496], [9.433, 8.968, 1.572]], "Hf": [[8.579, 1.4, 2.829], [4.559, 7.313, 3.588], [0.929, 0.814, 7.854], [7.621, 8.087, 9.128], [6.866, 7.119, 1.283], [3.339, 10.257, 9.656], [7.331, 4.637, 3.45], [0.125, 5.508, 3.877], [2.213, 6.766, 9.253], [2.886, 1.513, 1.652], [3.851, 0.167, 6.474], [7.824, 3.493, 0.345], [10.391, 5.955, 0.258], [3.839, 4.634, 6.548], [4.669, 7.848, 6.811], [9.403, 2.581, 5.795], [5.957, 10.214, 1.178]], "Nb": [[1.919, 8.349, 1.257], [7.8, 5.04, 7.198], [2.964, 4.865, 1.779], [5.17, 5.114, 9.383], [7.271, 1.166, 7.928], [7.764, 7.691, 4.483], [5.439, 2.035, 3.577], [1.315, 8.613, 5.848]], "O": [[3.238, 1.473, 10.471], [2.34, 10.246, 1.099], [3.931, 3.106, 2.491], [3.109, 8.257, 10.354], [9.237, 4.501, 10.313], [6.46, 6.505, 3.327], [5.889, 8.254, 5.004], [8.664, 0.742, 6.556], [7.605, 1.765, 9.761], [7.698, 0.334, 1.218], [7.791, 2.987, 7.134], [1.172, 2.776, 8.953], [9.948, 0.873, 8.967], [5.138, 10.592, 10.317], [1.782, 7.874, 7.642], [9.652, 9.802, 10.787], [7.391, 5.892, 5.641], [9.475, 8.575, 8.36], [5.421, 8.488, 2.116], [1.852, 6.255, 0.812], [1.951, 0.742, 5.9], [0.581, 7.738, 10.226], [8.226, 6.152, 8.539], [4.511, 5.885, 1.998], [7.601, 10.122, 8.242], [10.517, 5.128, 2.013], [8.088, 8.464, 2.727], [0.704, 7.023, 5.173], [4.453, 1.091, 4.785], [6.116, 6.52, 10.217], [9.718, 4.552, 6.822], [6.049, 3.757, 10.213], [5.849, 4.807, 7.541], [8.642, 8.762, 5.673], [3.044, 3.257, 5.358], [0.952, 9.537, 4.28], [8.974, 6.187, 3.935], [2.077, 3.318, 0.818], [9.389, 2.154, 0.963], [1.594, 1.366, 3.244], [1.875, 4.971, 7.026], [4.727, 0.777, 2.108], [10.06, 1.217, 4.407], [6.389, 7.793, 7.666], [9.86, 10.56, 2.422], [2.946, 0.857, 8.126], [1.249, 10.203, 9.307], [3.274, 9.044, 5.608], [3.848, 3.594, 8.344], [6.946, 0.876, 3.844], [5.595, 1.083, 7.264], [7.505, 5.176, 1.489], [3.958, 6.37, 8.105], [2.135, 5.272, 3.339], [0.298, 3.69, 4.628], [4.21, 9.492, 7.912], [4.14, 6.301, 5.409], [8.618, 3.26, 4.105], [0.397, 2.469, 6.702], [0.105, 9.969, 6.808], [3.48, 4.977, 10.312], [8.856, 7.308, 0.492], [7.027, 2.856, 2.209], [0.185, 8.184, 1.936], [6.965, 8.81, 0.067], [5.798, 3.715, 4.44], [0.686, 5.369, 9.302], [2.838, 7.979, 2.793]], "Ti": [[0.506, 4.251, 7.836], [2.748, 3.08, 9.776], [1.583, 2.356, 4.965], [9.075, 0.786, 10.574]]}}, "run_times": ["melt and quench on the learned potential PET-MAD-S 1.6 (with VASP's single points, to correct its pressure), 6 runs (97 to 104 atoms): 6,238 to 10,594 s each on 4 vCPUs (AMD EPYC).", "r²SCAN+rVV10 relaxation in VASP, 6 runs (97 to 104 atoms): 543 to 2,341 s each on 16 vCPUs (AMD EPYC, Intel Xeon).", "r²SCAN response to a field in VASP, 4 runs (97 to 104 atoms): 1,676 to 3,125 s each on 16 vCPUs (AMD EPYC).", "r²SCAN+rVV10 force constants in VASP, 4 runs (97 to 104 atoms): 901 to 1,323 s each on 16 vCPUs (AMD EPYC).", "r²SCAN+rVV10 elastic constants in VASP, 6 runs (97 to 104 atoms): 1,138 to 1,976 s each on 16 vCPUs (AMD EPYC).", "HSE06 levels in VASP, 4 runs (97 to 104 atoms): 207 to 356 s each on 16 vCPUs (AMD EPYC).", "r²SCAN optical spectrum in VASP, 4 runs (97 to 104 atoms): 795 to 963 s each on 16 vCPUs (AMD EPYC)."]}